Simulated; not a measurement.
{"formula": "Sr3FeN3", "space_group": "Cmcm", "property": "relaxed structure and formation energy", "method": {"name": "r²SCAN", "program": "dft", "known_error": "On compounds other than oxides and halides in our tests, it missed measured formation enthalpies by 0.06 eV per atom and volumes by 1.6% on average. Its competing phases and elements may have used any of our builds. Put on one zero, their energies agreed within 0.13 meV per atom in nine of ten, but about one magnetic run in fifty ended in another state."}, "notes": ["A learned potential took the relaxation's first steps, and DFT finished it. No distortion of lower symmetry was looked for, except any that an order of spins or orbitals brings, so the crystal may be unstable against one.", "The hull is built from a list of measured and predicted phases of these elements, in the same method. Most of those were relaxed by a learned potential and then loosely by DFT, which in a few left the potential's cell as it was.", "In our tests the cohesive energies of 22 transition metals missed by 0.4 eV per atom on average, and a compound carries its elements' errors in proportion.", "A label such as Sr1 counts that element's sites, in the structure's order.", "Its gap is called direct or indirect in the zone of the magnetic cell, which is twice as large as the crystal's primitive cell and folds its bands.", "r²SCAN can choose the wrong magnetic order, or give one to a crystal that really has none."], "caution": "Some of these results are doubtful; see the notes after them.", "structure": {"cell": {"a": 8.924, "b": 10.508, "c": 5.365}, "sites": [["Sr", "4c", 0, 0.1089, 0.25], ["Sr", "8g", 0.2132, 0.3797, 0.25], ["Fe", "4c", 0, 0.6999, 0.25], ["N", "4c", 0, 0.8727, 0.25], ["N", "8g", 0.1887, 0.6365, 0.25]], "relaxed_in": "r²SCAN", "before_relaxation": {"source": "a guess, made by putting other elements into a known structure and scaling its cell", "space_group": "Cmcm", "cell": {"a": 8.915, "b": 10.782, "c": 5.276}, "sites": [["Sr", "4c", 0, 0.1079, 0.25], ["Sr", "8g", 0.2157, 0.3826, 0.25], ["Fe", "4c", 0, 0.6945, 0.25], ["N", "4c", 0, 0.8757, 0.25], ["N", "8g", 0.1918, 0.6286, 0.25]]}}, "values": {"formation_energy_eV_per_atom": -0.75, "energy_above_hull_meV_per_atom": 55, "cohesive_energy_eV_per_atom": 4.24, "band_gap_eV": 0.39, "gap_is_direct": true, "least_direct_gap_eV": 0.39, "density_g_per_cm3": 4.76, "volume_Å3_per_atom": 17.97, "magnetic_order": "antiferromagnetic", "kind_of_order_is_decided_in_this_method": true, "net_moment_μB_per_formula_unit": 0.0, "dimensions_of_bonding": 3, "is_polar": false, "nearest_neighbours_Å": {"Fe–N": 1.81, "Sr–N": 2.48}, "neighbours": {"Sr1": "5 N (1 at 2.48, 2 at 2.69 and 2 at 2.79 Å) [SrN₅ square pyramid]", "Sr2": "5 N (1 at 2.56, 3 at 2.70 and 1 at 2.71 Å)", "Fe": "3 N (2 at 1.81 and 1 at 1.82 Å) [FeN₃ trigonal plane]", "N1": "1 Fe at 1.82 Å and 5 Sr (1 at 2.48, 2 at 2.56 and 2 at 2.69 Å)", "N2": "1 Fe at 1.81 Å and 5 Sr (3 at 2.70, 1 at 2.71 and 1 at 2.79 Å)"}, "shortest_distances_of_other_pairs_Å": {"Sr–Fe": 3.18, "Sr–Sr": 3.42}, "lowest_mixture_of_other_formulas": [{"formula": "Sr8Fe3N8", "space_group": "C2/m", "share_of_atoms": 0.905, "formation_energy_eV_per_atom": -0.778, "structure_is_from": "the Materials Project"}, {"formula": "SrN", "space_group": "C2/m", "share_of_atoms": 0.095, "formation_energy_eV_per_atom": -0.679, "structure_is_from": "the Materials Project"}], "energy_above_that_mixture_meV_per_atom": 18}, "notes_on_the_results": {"notes": ["Through its 5 N, Sr1 shares edges with 8 Sr, and corners with 4 Sr (Sr–N–Sr 77 to 172°) and 5 Fe. Through its 5 N, Sr2 shares edges with 7 Sr and 1 Fe, and corners with 6 Sr (Sr–N–Sr 77 to 177°) and 3 Fe. Through its 3 N, Fe shares edges with 2 Sr, and corners with 11 Sr.", "The formation energy is relative to fcc Sr (ferromagnetic in r²SCAN, unlike the real metal; the moments lower that metal by about 8 meV per Sr atom), ferromagnetic bcc Fe and N₂ molecules.", "The crystal lies 55 meV per atom above another structure of this formula, one from the Materials Project in space group P6_3/m. That structure has a formation energy of −0.805 eV per atom and 18.9 Å³ per atom, and is listed with 14 atoms in its primitive cell. On its own mesh of k-points, that structure's gap is zero in r²SCAN (a full calculation may find another magnetic order, and a gap that differs by about 1 eV).", "Without a U, the gap in r²SCAN of a compound with moments on an open d shell can be several times too narrow."]}, "run_times": {"relaxation_and_ground_state": ["The learned potential PET-OMat, first guess at the structure, which DFT may not use (14 atoms): 12 s on 4 vCPUs (AMD EPYC).", "r²SCAN single point, 7 runs (14 atoms): from 11 s (90 k-points, light settings) to 27 s (90 k-points, spin-polarised, light settings) on 4 vCPUs (AMD EPYC), summing to 2.1 min.", "r²SCAN single point, 18 runs: from 11 s (28 atoms, 48 k-points, spin-polarised, light settings) to 35 s (28 atoms, 96 k-points, spin-polarised) on 16 vCPUs (AMD EPYC), summing to 4.6 min.", "r²SCAN relaxation, 3 runs (14 atoms): from 8 s (180 k-points, 3 steps) to 14 s (90 k-points, spin-polarised, 6 steps) on 16 vCPUs (AMD EPYC), summing to 33 s.", "r²SCAN single point with band energies, 2 runs (28 atoms, 96 k-points, spin-polarised): 21 s (bands at 5 k-points) and 57 s (bands at 87 k-points) on 16 vCPUs (AMD EPYC).", "Together these used 1.9 vCPU-hours."]}}